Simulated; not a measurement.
{"formula": "TaFeB", "space_group": "P-62m", "property": "surface energy and work function", "of": {"face": "(1 0 -1 0)", "terminations": ["Fe, with B at 0.48 Å beneath it as cut", "TaFeB, with Fe at 1.26 Å beneath it as cut"]}, "method": {"name": "r²SCAN on a slab", "program": "dft", "known_error": "In our r²SCAN tests on four faces of Fe and Ni, work functions were 0.25 to 1.0 eV too low, and Fe's mean surface energy matched measurement; other magnets' are untested."}, "notes": ["Those differ slightly, which adds to the error of any difference between the runs, and can by itself fail a check.", "The slab was started in the crystal's magnetic order, and no other was tried at the face.", "The surface stress is rough: in our test on one face of a metal, it went from 0.8 to 1.9 N/m with the mesh and the thickness.", "The moments are sizes, for each element's outermost atoms, however deep those lie. Each is within a sphere whose radius is about 0.4 of its atom's shortest bond, so a change in that bond at the face changes the value by that alone.", "The cut breaks 21.1 Ta–Fe (2.65 to 2.66 Å), 15.8 Fe–B (2.15 to 2.34 Å), 15.8 Ta–B (2.41 to 2.47 Å), 10.5 Fe–Fe (2.53 Å) and 10.5 Ta–Ta (3.15 Å) bonds per nm², for the two new faces together.", "The slab's two sides differ, so its energy and stress are their means, and any pair of numbers is in the order of the terminations.", "The slab is bare and stoichiometric. A learned potential (PET-OMat) chose its cut and starting positions, from which r²SCAN relaxed it, with its middle held. A reconstruction may have been missed, and no other thickness was tried.", "The values leave out spin–orbit coupling.", "The remaining notes are on the crystal's structure and ground state.", "r²SCAN puts the magnetic metals Cr, Fe and Co too low in energy beside many of their compounds, so one that has been made can seem unstable, most of all where that element is among its competing phases.", "r²SCAN can give a metal moments that are too large, or that the real one lacks, and can choose the wrong order."], "caution": "The crystal's structure or ground state is in some doubt; see the notes after the results.", "structure": {"cell": {"a": 6.01, "c": 3.157}, "sites": [["Ta", "3f", 0.4093, 0, 0], ["Fe", "3g", 0.7569, 0, 0.5], ["B", "1a", 0, 0, 0], ["B", "2d", "1/3", "2/3", 0.5]], "relaxed_in": "r²SCAN", "starting_structure": "a calculated one from the Materials Project", "slab": {"atoms": 18, "thickness_A": 10.4, "surface_cell": {"a": 3.16, "b": 6.01, "gamma": 90.0}}}, "values": {"mean_surface_energy_J_per_m2": 3.49, "work_function_eV": [4.38, 4.55], "mean_tensile_surface_stress_averaged_over_directions_N_per_m": 3.1, "outer_atoms_move_out_from_slab_middle_A": [{"Fe": 0.07}, {"Ta": -0.09, "B": -0.15, "Fe": 0.04}], "moment_within_spheres_of_topmost_atoms_μB": [{"Fe": 2.79}, {"Fe": 2.19}], "their_moment_within_spheres_in_the_crystal_μB": [{"Fe": 1.37}, {"Fe": 1.64}]}, "ground_state": {"method": "r²SCAN", "program": "dft", "energy_above_hull_meV_per_atom": 32, "magnetic_order": "ferrimagnetic"}, "notes_on_the_results": {"notes": ["Another cut of this face gives 3.59 J/m², as the mean of its two sides.", "The remaining notes are on the crystal's structure and ground state.", "Learned potentials relaxed some other structures of this formula and put them higher, and DFT didn't calculate them, so one may still be lower.", "A non-collinear magnetic order, of which none was calculated, is likely to be lower.", "In its magnetic order, a distortion shifts atoms by up to 0.01 Å, which is averaged out in the structure that is given."]}, "run_times": {"this_property": ["The learned potential PET-OMat, first guess at the structure, which DFT may not use (9 atoms): 15 s on 4 vCPUs (AMD EPYC).", "The learned potential PET-OMat, screening and relaxations of candidate slabs, 3 runs (at most 96 atoms): from 29 s (1 face) to 2.5 min (10 faces) on 16 vCPUs (AMD EPYC), summing to 3.7 min.", "r²SCAN relaxation in a fixed cell, 4 runs (spin-polarised, cell with vacuum): from 42 s (18 atoms, 72 k-points, 6 steps) to 6.2 min (45 atoms, 36 k-points, 8 steps) on 16 vCPUs (AMD EPYC), summing to 11 min.", "r²SCAN single point, 7 runs (spin-polarised): from 34 s (9 atoms, 1,701 k-points) to 3.4 min (45 atoms, 64 k-points, cell with vacuum) on 16 vCPUs, summing to 14 min.", "r²SCAN single point (9 atoms, 2,106 k-points, spin-polarised): 10 min on 4 vCPUs (Intel Xeon 6975P-C).", "Together these used 8.2 vCPU-hours.", "These runs were for 4 cuts of its faces together."]}}